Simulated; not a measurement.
{"formula": "CuZn6Al2", "space_group": "C2/m", "property": "electric field gradients and quadrupole couplings", "method": {"name": "r²SCAN", "program": "dft", "known_error": "In our tests on 74 crystals, 83 quadrupole couplings of various elements lay typically 10% from the measured ones, and within 25% four times in five, though small ones can be far off."}, "notes": ["The gradients are for atoms at rest. Vzz is the tensor's principal value of largest size. A coupling is the size of eQVzz/h, for the isotope's tabulated quadrupole moment Q (Stone, IAEA, INDC(NDS)-0833, 2021). A site's number counts its element's sites in the structure's order."], "caution": "Some of these results are doubtful; see the notes after them.", "structure": {"cell": {"a": 12.861, "b": 2.6, "c": 8.275, "beta": 98.17}, "sites": [["Cu", "2a", 0, 0, 0], ["Zn", "4i", 0.104, 0, 0.5715], ["Zn", "4i", 0.228, 0, 0.3112], ["Zn", "4i", 0.3311, 0, 0.977], ["Al", "4i", 0.4652, 0, 0.7325]], "relaxed_in": "r²SCAN", "starting_structure": "a calculated one from the Alexandria database"}, "values": {"sites": {"Cu": {"Vzz_1e21_V_per_m2": 3.42, "asymmetry": 0.04, "Vzz_axis": "at 84° to its shortest bond (to Zn)", "isotope": "63Cu", "quadrupole_coupling_size_MHz": 18.2, "highest_NQR_line_MHz": 9.09}, "Zn1": {"Vzz_1e21_V_per_m2": 3.04, "asymmetry": 0.76, "isotope": "67Zn", "quadrupole_coupling_size_MHz": 8.97, "highest_NQR_line_MHz": 2.47}, "Zn2": {"Vzz_1e21_V_per_m2": 5.07, "asymmetry": 0.53, "isotope": "67Zn", "quadrupole_coupling_size_MHz": 14.9, "highest_NQR_line_MHz": 4.27}, "Zn3": {"Vzz_1e21_V_per_m2": 6.34, "asymmetry": 0.04, "isotope": "67Zn", "quadrupole_coupling_size_MHz": 18.7, "highest_NQR_line_MHz": 5.61}, "Al": {"Vzz_1e21_V_per_m2": 1.47, "asymmetry": 0.81, "isotope": "27Al", "quadrupole_coupling_size_MHz": 5.2, "highest_NQR_line_MHz": 1.42}}}, "ground_state": {"method": "r²SCAN", "program": "dft", "energy_above_hull_meV_per_atom": 80, "magnetic_order": "none"}, "notes_on_the_results": {"notes": ["By Löwdin's projections, Cu's d orbitals hold 9.75 electrons, and dxy + dx²−y² − (dxz + dyz)/2 − dz² is +0.05, with z along the axis of Vzz. These counts move charge from anions to cations, so they compare only between sites with like neighbours, and to about 0.03 electron. A positive imbalance makes Vzz more positive, but uneven p orbitals, which aren't counted, often outweigh it.", "At Zn1, Zn2, Zn3 and Al, a coarser mesh of k-points may change the gradient by up to a quarter, or by 0.04 × 10²¹ V/m² where it is small.", "Where the asymmetry is near 1, Vzz's sign and axis say little.", "The remaining notes are on the crystal's structure and ground state.", "The crystal's relaxation began in space group P-1 with 9 atoms in the primitive cell, and ended within 0.03 Å of the higher symmetry of space group C2/m.", "Started from a learned potential's guess instead, DFT relaxes the crystal into another form, with space group C2/m and 14.81 Å³ per atom, which is 4 meV per atom lower."]}, "run_times": {"this_property": ["r²SCAN single point with electric field gradients, 2 runs (9 atoms): 71 s (1,440 k-points) and 1.9 min (3,100 k-points) on 16 vCPUs (Intel Xeon).", "r²SCAN single point (9 atoms, 672 k-points): 34 s on 16 vCPUs (Intel Xeon).", "Together these used 58 vCPU-minutes."]}}